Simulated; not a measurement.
{"formula": "Y3Fe5O12", "space_group": "Ia-3d", "property": "sound speeds, the Debye temperature, and rough estimates of the thermal conductivity", "method": {"name": "Christoffel's equation for sound, starting from the crystal as relaxed in r²SCAN+U (U = 2.5 eV on Fe)", "program": "dft", "run_in": "r²SCAN+U", "by_quantity": ["Debye temperature, longitudinal speed of sound, transverse speed of sound: r²SCAN+U, from the elastic constants"], "in_general": "The elastic constants, from strained cells in the ground state's own method, give the speeds and the Debye temperature. Cahill's model gives the conductivity of a glass, and Slack's formula a rough one for the crystal, with no scattering calculated and the anharmonicity guessed from Poisson's ratio. In our test on 51 measured crystals, with r²SCAN's elastic constants, Slack's was typically off by a factor of 2.6, either way. The ground state's own program gives the stresses. Our own scripts fit the elastic constants to them, and apply the published formulas."}, "values": {"longitudinal_sound_speed_of_a_polycrystal_in_km/s": 7.2, "shear_sound_speed_of_a_polycrystal_in_km/s": 3.85, "Debye_mean_of_the_sound_speeds_in_km/s": 4.31, "highest_sound_speed_in_any_direction_in_km/s": 7.22, "lowest_sound_speed_in_any_direction_in_km/s": 3.83, "acoustic_impedance_of_a_polycrystal_in_MRayl": 37.1, "Debye_temperature_from_the_elastic_constants_in_K": 561, "least_lattice_thermal_conductivity_at_300_K_by_Cahill's_model_in_W/(m_K)": 1.27, "lattice_thermal_conductivity_at_300_K_by_Slack's_formula_in_W/(m_K)": 2.7}, "structure": {"cell": {"a": 12.394}, "sites": [["Y", "24c", 0.125, 0, 0.25], ["Fe", "16a", 0, 0, 0], ["Fe", "24d", 0.375, 0, 0.25], ["O", "96h", 0.0268, 0.0568, 0.6507]], "relaxed_in": "r²SCAN+U (U = 2.5 eV on Fe)", "starting_structure": "a measured one from the Crystallography Open Database"}, "notes_on_the_results": {"notes": ["Sound, from the elastic constants by the DFT code's r²SCAN+U: in a polycrystal 7.20 km/s lengthwise and 3.85 in shear, from a bulk modulus of 165 GPa, a shear modulus of 76.5 GPa and a density of 5.15 g/cm³. Its acoustic impedance is 37.1 MRayl.", "The three waves' speeds in km/s are 7.22, 3.83 and 3.83 along a. Over all directions they range from 3.83 to 7.22.", "Debye temperature: 561 K, from a mean speed of 4.31 km/s, which is over the single crystal's directions and weights the slowest waves most.", "Cahill's model gives 1.27 W/(m K) at 300 K for the conductivity that its lattice would have as a glass, which is roughly the least that it could have.", "Slack's formula gives 2.7 W/(m K) at 300 K, for 80 atoms in the primitive cell and a Grüneisen parameter of 1.77, which is only guessed from Poisson's ratio, 0.30. No scattering of phonons was calculated."]}, "run_times": {"this_calculation": ["r²SCAN+U relaxation in a fixed cell for the elastic constants (80 atoms, 3×3×3 k-mesh, spin-polarised, 6 steps): 59 s on one H100 GPU.", "r²SCAN+U relaxation in a fixed cell for the elastic constants, 2 runs (80 atoms, 3×3×3 k-mesh, spin-polarised): 82 s (2 steps) and 7.3 min (6 steps) on 16 vCPUs (AMD EPYC).", "Together these used 2.3 vCPU-hours and 59 s of an H100."]}}